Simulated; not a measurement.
{"formula": "TiRuCl6", "space_group": "P31m", "property": "orbital make-up of the electronic states", "method": {"name": "r²SCAN+U+rVV10 (U = 1.4 eV on Ti), with Löwdin's projections of the states", "program": "our DFT code", "known_error": "In our tests on eleven compounds of Cr to Ni, VASP's U, which acts on other orbitals than our DFT code's, gave the d states 1 to 9 points more of the valence edge, in one made the lowest empty state another band's, and moved the d states' centre up by up to 0.4 eV and the anion's p down by up to 0.6 in the five where those were compared, while another choice of orbitals often changes a share by 10 to 60% of itself."}, "notes": ["Our DFT code projects the states on free atoms' orbitals, made orthogonal by Löwdin's method, and our own script averages over energy, so counts and shares are approximate.", "A shell's centre is the mean energy of the middle 80% of its filled states, over all its element's atoms, and its marks are the means around their 10% and 90% points. Its count includes its share of the bonds, so a formally empty shell has one too.", "Energies are from the valence-band top, and states are counted down to −12 eV, or −17 for Ti 3d and Cl 3p. A shell may have gaps between its marks, so its centre is a mean and needn't be a level. Weight in a distant band can pull a mark far out, and the centre too.", "The U lowers the filled states of the shell that it acts on and raises the empty ones, so these figures depend on its size.", "The shares of the highest filled and the lowest empty state are means over any states that are degenerate with them. Those within 0.3 eV can differ, since a flatter band nearby can outweigh that state.", "The rest of the states lies in shells that aren't named, such as most elements' outer s, or in no orbital, as between the atoms. Most metals' empty p shells aren't projected on, so their neighbours' counts and shares take in part of that weight.", "The remaining notes are on the crystal's structure and ground state.", "In our tests on five chlorides and bromides, the gap in r²SCAN with a U was up to 1.5 eV too narrow."], "structure": {"cell": {"a": 6.127, "c": 5.709}, "sites": [["Ti", "1a", 0, 0, 0], ["Ru", "1a", 0, 0, 0.4616], ["Cl", "3c", 0.3005, 0, 0.7244], ["Cl", "3c", 0.6814, 0, 0.2237]], "relaxed_in": "r²SCAN+U+rVV10 (U = 1.4 eV on Ti)", "starting_structure": "a guess, made by putting other elements into another crystal's structure, and relaxing or resizing it with learned potentials"}, "values": {"filled_shells": {"Ti 3d": {"electrons_per_atom": 2.4, "centre_eV": null, "lower_mark_eV": null, "upper_mark_eV": -0.9}, "Ru 4d": {"electrons_per_atom": 6.8, "centre_eV": -1.91, "lower_mark_eV": -5.2, "upper_mark_eV": 0.0}, "Cl 3p": {"electrons_per_atom": 5.3, "centre_eV": -3.67, "lower_mark_eV": -5.3, "upper_mark_eV": -1.9}}, "shares_within_0.3_eV_of_the_valence_band_top_percent": {"Ru 4d": 74, "Cl 3p": 22, "Ti 3d": 3, "the rest": 1}, "shares_within_0.3_eV_of_the_conduction_band_bottom_percent": {"Ti 3d": 80, "Cl 3p": 14, "Ru 4d": 4, "the rest": 2}, "shares_of_the_highest_filled_state_percent": {"Ru 4d": 75, "Cl 3p": 18, "Ti 3d": 7, "the rest": 1}, "shares_of_the_lowest_empty_state_percent": {"Ti 3d": 68, "Cl 3p": 18, "Ru 4d": 12, "the rest": 3}}, "ground_state": {"method": "r²SCAN+U+rVV10", "program": "our DFT code", "energy_above_hull_meV_per_atom": 0, "magnetic_order": "none"}, "notes_on_the_results": {"notes": ["Part of Ti 3d lies far down, among the s bands, which pull its lower mark down to −9.4 eV, and can pull its centre too, which comes out at −3.86 eV, so neither is given as a value."]}, "run_times": {"this_property": ["Our DFT code, r²SCAN+U+rVV10 single point with density of states (8 atoms, 5×5×5 k-mesh, 1,210-point k-mesh for the density of states): 13 s on 16 vCPUs (Intel Xeon)."]}}